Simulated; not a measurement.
{"step": "MoO2* → MoO* + O*", "covered_by": "O*, 12 in the cell, or 10.7 a nm²", "face": "Mo(110)", "about": "Part of a network of reactions for the thermal atomic layer deposition of Mo on itself. The slab was cut from the crystal at rev-vdW-DF2's lattice (a = 3.149 Å), and is 6.7 Å thick, with its lowest 50% of atoms held. In rev-vdW-DF2's tests of this slab with Cl, CO and an adatom, a finer k-mesh than the energies' moved an energy of adsorption by up to 0.03 eV (1.5%), a wider cell (where the site was the same) by 0.02 eV (0.8%), and more held layers by 0.02 eV (0.9%), where the percentages are of those energies' mean size. ", "method": "Plane-wave PAW DFT in our DFT code. rev-vdW-DF2 made the structures and vibrations, from starts that learned potentials proposed, and r²SCAN+rVV10, optB88-vdW and RPBE are single points on those structures. optB88-vdW is close kin to rev-vdW-DF2, so their agreement shows little. RPBE has no dispersion, so it binds large fragments too weakly, to the slab and to each other. A star marks what is adsorbed. Energies are electronic, with no zero-point energy unless they say so. PET-MAD ran with D3 dispersion. The slab is Mo64, with its lowest 32 atoms held, in a cell of 1.12 nm² by 22.5 Å, with a dipole correction. Its k-mesh is 2×2 shifted for structures and 3×3 for energies, which are extrapolated from a Gaussian smearing of 0.2 eV. Each energy had a search for lower electronic states. rev-vdW-DF2's also tested for a magnet, and the other methods have spin only where it found one. In a bond or a structure the slab's atoms are marked (s) and the layer's (l), and z is from the slab's highest atom under the layer alone. Atoms count as bonded within 1.22 times the sum of their covalent radii plus 0.1 Å, and hollows of different stacking aren't told apart. Wavenumbers are with the slab held still, so by the reduced mass the stretch of a bond to one of its atoms is too low, by up to about half where that atom is much the lighter. The layer is held still too, so the stretch of a heavy atom's bond to one of its light atoms can be several times too low. The layer's copies are spectators, and whatever the equation names is added to them. Every structure has that same count, which stay whole on the slab but are arranged anew, and its energy is taken against the layer alone, as its own search arranged it, which needn't be the lowest way. What is added can squeeze the spectators into the rest of a small cell, which can cost more than on a wide face at this coverage. Only a metal atom that is added, bare or in a complex, may bond to spectators, and not if one of its ligands is their like. Any other bond to one counts as another species, and so as another step. Whether such a layer would form, or last at a process's temperature, isn't tested here. Each reactant and product is at its lowest found, in a cell of its own with the whole layer.", "the_layer_alone_in_rev-vdW-DF2": {"copies_by_their_bonds": {"O to 3 Mo": 11, "O to 4 Mo": 1}}, "search": "The learned potential PET-MAD began 36 scans and 80 guesses with the bonds half made, tried tops in 96 further arrangements of the spectators, and refined the lowest. DFT tried 2 of its lowest paths, and a lower one may exist. Moves between sites, of the spectators too, are taken to be faster than the step.", "known_errors": ["Against 15 barriers of small molecules on Ru, Rh, Ir and NiAl, derived from measurements (three are those of functionals that match molecular beams, one of them RPBE), the mean absolute error was 0.41 eV (46% of the mean size) in rev-vdW-DF2, 0.50 (55%) in r²SCAN+rVV10, 0.35 (39%) in optB88-vdW and 0.16 (18%) in RPBE. On average rev-vdW-DF2 put the 7 from the gas 0.56 eV (77%) too low, the 5 splittings on the surface 0.29 eV (31%) too low and the 3 recombinations 0.28 eV (22%) too high. In rev-vdW-DF2, 29 differences between them of over 0.2 eV (0.87 on average) were 58% off, and 86% had the right sign. So rev-vdW-DF2 missed our pass mark (0.2 eV and 25%, with differences under 50% off and 85% right in sign). RPBE met it. Trends between faces are barely tested. No measured case had a halogen, a precursor or a large ligand, or was on Mo or a silicide.", "In all 26 whole reactions that were checked against tabulated enthalpies (of metal halides, carbonyls and RuO₄), all four methods put the way from the gaseous precursor to the film too far uphill, by a mean 1.6 to 1.9 eV a molecule (47% to 57% of the mean size). Their spread doesn't show this error, and how it's shared among the steps is unknown.", "That check is of clean faces. Among spectators only two values were checked, water's binding among O on Ru and CO's barrier to burning among O on Rh (with 0.44 of a layer, against the measured 0.5), and the mean absolute error was 0.18 eV (20% of the mean size) in rev-vdW-DF2, 0.33 (37%) in r²SCAN+rVV10, 0.18 (21%) in optB88-vdW and 0.27 (30%) in RPBE. These are too few for a pass.", "A lower arrangement may exist. A fragment that is no step's reactant has seldom had such a start.", "Of 161 random states and tops on covered faces, a search twice as long from another seed found one lower by over 0.1 eV for 29 (18%), by 1.12 eV at most, and only a higher one for 25. It found one for 1 of the 2 that had none.", "In 14 random cases with no spin in the narrower cells, VASP's r²SCAN+rVV10 gave the saddles' heights over their two ends within 0.008 eV of this program's on average (1.0% of their mean size), and 0.04 eV at worst."], "outcome": "The top is a saddle that was converged on DFT's forces, with a negative curvature along its mode. DFT relaxations from its two sides gave the structures before and after it. Those could stop at 0.05 eV/Å, so either may be a shelf and no true minimum.", "top_above_the_reactants_eV": {"covered": {"rev-vdW-DF2": 0.88, "r²SCAN+rVV10": 0.81, "optB88-vdW": 0.85, "RPBE": 1.44, "range": "0.63 eV, 63% of their mean size (0.07 eV without RPBE)"}, "clean": {"RPBE": 0.07}}, "top_above_the_products_eV": {"covered": {"rev-vdW-DF2": 1.54, "r²SCAN+rVV10": 1.6, "optB88-vdW": 1.46, "RPBE": 1.81, "range": "0.35 eV, 22% of their mean size (0.14 eV without RPBE)"}, "clean": {"r²SCAN+rVV10": 0.18, "optB88-vdW": 0.16, "RPBE": 0.14}}, "reaction_energy_eV": {"covered": {"rev-vdW-DF2": -0.67, "r²SCAN+rVV10": -0.79, "optB88-vdW": -0.61, "RPBE": -0.38, "range": "0.41 eV, 67% of their mean size (0.18 eV without RPBE)", "signs": "agree"}, "clean": {"rev-vdW-DF2": 0.02, "r²SCAN+rVV10": -0.01, "optB88-vdW": -0.01, "RPBE": -0.07}}, "rise_of_the_top_from_the_clean_face_eV": {"r²SCAN+rVV10": 2.97, "optB88-vdW": 2.89, "RPBE": 3.27, "signs": "agree"}, "rates": {"about": "By transition-state theory, at kT/h over the highest in free energy of the top and the two sides, with no tunnelling, diffusion or count of equivalent paths. Where two fragments meet, a constant is per site, and is to be multiplied by both coverages. The adsorbate's atoms vibrate harmonically on a rigid slab, with imaginary modes and those under 50 cm⁻¹ raised to that, which understates the entropy of what is loosely bound. They leave out the layer's own vibrations and the entropy of its arrangements.", "°C": [200, 300, 400], "forward": {"rev-vdW-DF2_zero_point_change_to_the_top_eV": -0.02, "rev-vdW-DF2_prefactor_over_the_top_at_300_°C_per_s": "5.2e+11", "log10_rate_constant_per_s": {"rev-vdW-DF2": [2.6, 4.2, 5.3], "r²SCAN+rVV10": [3.3, 4.8, 5.8], "optB88-vdW": [2.8, 4.4, 5.5], "RPBE": [-3.4, -0.8, 1.1], "range": [6.7, 5.6, 4.7], "range_without_RPBE": [0.7, 0.6, 0.5]}}, "backward": {"rev-vdW-DF2_zero_point_change_to_the_top_eV": -0.03, "rev-vdW-DF2_prefactor_over_the_top_at_300_°C_per_s": "4.2e+12", "log10_rate_constant_per_s": {"rev-vdW-DF2": [-3.5, -0.7, 1.3], "r²SCAN+rVV10": [-4.1, -1.2, 0.9], "optB88-vdW": [-2.7, 0.0, 1.9], "RPBE": [-6.4, -3.1, -0.7], "range": [3.7, 3.1, 2.6], "range_without_RPBE": [1.4, 1.2, 1.0]}}}, "in_rev-vdW-DF2": {"apart": {"MoO2*": "Mo to 4 Mo; O to 3 Mo", "MoO*": "Mo to 4 Mo; O to 3 Mo", "O*": "O to 3 Mo"}, "along_the_path": {"before": {"eV_against_the_top_on_the_structures_mesh": -0.32, "parting_Mo1–O2_Å": 2.25, "bonded": "Mo to 4 Mo; O to 4 Mo; O to 2 Mo"}, "top": {"eV_against_the_top_on_the_structures_mesh": 0.0, "parting_Mo1–O2_Å": 2.87, "bonded": "Mo to 4 Mo; O to 4 Mo; O to 2 Mo"}, "after": {"eV_against_the_top_on_the_structures_mesh": -0.06, "parting_Mo1–O2_Å": 3.04, "bonded": "Mo to 4 Mo; O to 4 Mo (×2)"}}, "at_the_top": {"bonds_to_the_slab_Å": {"Mo1–Mo(s)": [2.49, 2.52, 2.53, 2.64], "O2–Mo(s)": [2.15, 2.15, 2.15, 2.18], "O3–Mo(s)": [2.06, 2.16]}, "own_bonds_Å": {"Mo1–O3": 2.15}, "bader_charge_e": -1.63, "bader_charges_e": {"Mo1": 0.5, "O2": -1.07, "O3": -1.05}, "work_function_eV": {"the_layer_alone": 5.94, "with_it": 5.57}, "wavenumbers_cm-1": "34 142 187 245 302 361 385 423 487", "to_the_nearest_spectators_Å": ["O2–O(l) 2.52", "O3–O(l) 2.54", "O2–O(l) 2.84"], "structure_Å": "Mo1 0.00 0.00 1.59; O2 2.80 0.10 0.96; O3 -2.10 0.06 1.18; Mo(s) -1.18 -1.45 -0.04; Mo(s) -1.22 1.32 -0.18; Mo(s) 1.47 -1.38 0.06; Mo(s) 1.45 1.32 -0.18; Mo(s) 4.21 -1.34 0.22; Mo(s) 4.20 1.27 -0.17; O(l) 2.81 -2.41 1.15; O(l) -2.59 -2.43 1.05; O(l) 5.63 0.04 0.92"}}, "notes": ["On the clean face, the Mo–O distance is already 2.85 Å in the minimum before the saddle, which is past what counts as a bond. "], "doubts": ["Some of these results are doubtful; see the notes after them."], "notes_on_the_results": {"doubts": ["In rev-vdW-DF2 1 of 5 starts of MoO2* on the clean face didn't stay as they were. The lowest of those became MoO* + O*, 0.16 eV above the given state, which may be short-lived.", "In rev-vdW-DF2 3 of 5 starts of MoO* didn't stay as they were. The lowest of those bonded to a spectator, or changed or pushed off one, 0.10 eV above the given state.", "On a rigid slab the saddle has no imaginary mode, so its lowest one is left out of the rates.", "In rev-vdW-DF2 the minimum just after the top is shallow, and lies about 1.48 eV above the products' own states. The way on from there wasn't followed, so the barrier may be too low."]}, "run_times": ["a search for a fragment's layers with the learned potential PET-MAD (89 atoms): 1,288 s on 16 vCPUs (AMD EPYC).", "anneals by molecular dynamics, and relaxations with a learned potential, and not DFT (76 atoms): 125 s on one shared H100.", "relaxations with a learned potential, and not DFT (76 atoms): 2 s on one shared H100.", "rev-vdW-DF2 relaxation of a slab in our DFT code, 5 runs (76 atoms): 40 to 62 s each on 16 vCPUs (AMD EPYC).", "rev-vdW-DF2 single point on a slab in our DFT code, with a search for lower electronic states, 3 runs (76 to 79 atoms): 17 to 1,214 s each on 16 vCPUs (AMD EPYC, Intel Xeon).", "a search for a fragment's poses with the learned potential PET-MAD (67 atoms): 104 s on 16 vCPUs (AMD EPYC).", "a search for a step's saddles with the learned potential PET-MAD, 2 runs (67 to 79 atoms): 536 to 1,063 s each on 16 vCPUs (AMD EPYC).", "a search for a fragment's poses among spectators with the learned potential PET-MAD (79 atoms): 196 s on 16 vCPUs (Intel Xeon).", "rev-vdW-DF2 search for a saddle and its ends in our DFT code, with the learned potential PET-MAD choosing the steps (79 atoms): 692 s on 16 vCPUs (AMD EPYC).", "r²SCAN+rVV10 single point on a slab in our DFT code, with a search for lower electronic states, 2 runs (76 to 79 atoms): 117 to 249 s each on 16 vCPUs (AMD EPYC, Intel Xeon).", "optB88-vdW single point on a slab in our DFT code, with a search for lower electronic states, 2 runs (76 to 79 atoms): 35 to 47 s each on 16 vCPUs (AMD EPYC).", "RPBE single point on a slab in our DFT code, with a search for lower electronic states, 2 runs (76 to 79 atoms): 31 to 46 s each on 16 vCPUs (AMD EPYC).", "rev-vdW-DF2 force constants of an adsorbate by finite differences in our DFT code (79 atoms): 227 s on 16 vCPUs (AMD EPYC)."]}